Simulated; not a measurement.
{"formula": "Pd5In2Ge", "space_group": "Pbam", "property": "relaxed structure and formation energy", "method": {"name": "r²SCAN", "program": "dft", "known_error": "On alloys and other crystals with few anions or none in our tests, it missed measured formation enthalpies by 0.05 eV per atom and volumes by 1.5% on average. Its competing phases and elements may have used any of our builds. Put on one zero, their energies agreed within 0.13 meV per atom in nine of ten, but about one magnetic run in fifty ended in another state."}, "notes": ["A learned potential took the relaxation's first steps, and DFT finished it. No distortion of lower symmetry was looked for, except any that an order of spins or orbitals brings, so the crystal may be unstable against one.", "The hull is built from a list of measured and predicted phases of these elements, in the same method. Most of those were relaxed by a learned potential and then loosely by DFT, which in a few left the potential's cell as it was.", "In our tests the cohesive energies of 22 transition metals missed by 0.4 eV per atom on average, and a compound carries its elements' errors in proportion.", "The states at the Fermi level are averaged over about 0.1 eV.", "A label such as Pd1 counts that element's sites, in the structure's order.", "The formation energy is relative to fcc Pd (ferromagnetic in r²SCAN, unlike the real metal; the moments lower that metal by about 10 meV per Pd atom), tetragonal In and diamond Ge.", "Our list of phases has no other structure of this formula, so none was compared."], "values": {"formation_energy_eV_per_atom": -0.539, "energy_above_hull_meV_per_atom": 23, "cohesive_energy_eV_per_atom": 4.19, "band_gap_eV": 0.0, "states_at_fermi_level_per_eV_per_atom": 0.34, "unenhanced_sommerfeld_coefficient_mJ_per_K2_per_mol_of_atoms": 0.81, "density_g_per_cm3": 10.7, "volume_Å3_per_atom": 16.18, "magnetic_order": "none", "dimensions_of_bonding": 3, "is_polar": false, "nearest_neighbours_Å": {"Pd–Ge": 2.51, "Pd–In": 2.72}, "neighbours": {"Pd1": "4 In at 2.80 Å, 2 Ge at 2.82 Å and 6 Pd (4 at 2.97 and 2 at 3.00 Å)", "Pd2": "1 Ge at 2.51 Å, 4 In (2 at 2.75 and 2 at 2.80 Å) and 7 Pd at 2.86 to 3.19 Å", "Pd3": "2 Ge at 2.55 Å, 4 In at 2.72 to 3.04 Å and 7 Pd at 2.86 to 3.19 Å", "In": "10 Pd at 2.72 to 3.04 Å", "Ge": "8 Pd (2 at 2.51, 4 at 2.55 and 2 at 2.82 Å) [cube]"}, "shortest_distances_of_other_pairs_Å": {"In–Ge": 3.33, "In–In": 3.55}, "lowest_mixture_of_other_formulas": [{"formula": "Pd13In9", "space_group": "P-3m1", "share_of_atoms": 0.458, "formation_energy_eV_per_atom": -0.588, "structure_is_by_analogy": true}, {"formula": "Pd2Ge", "space_group": "P-62m", "share_of_atoms": 0.375, "formation_energy_eV_per_atom": -0.522, "structure_is_from": "the Materials Project"}, {"formula": "Pd5In3", "space_group": "Pbam", "share_of_atoms": 0.167, "formation_energy_eV_per_atom": -0.579, "structure_is_from": "the Materials Project"}], "energy_above_that_mixture_meV_per_atom": 23}, "structure": {"cell": {"a": 5.631, "b": 10.862, "c": 4.232}, "sites": [["Pd", "2a", 0, 0, 0], ["Pd", "4g", 0.0777, 0.2728, 0], ["Pd", "4h", 0.1775, 0.5938, 0.5], ["In", "4h", 0.1482, 0.8495, 0.5], ["Ge", "2c", 0, 0.5, 0]], "relaxed_in": "r²SCAN", "before_relaxation": {"source": "a calculated one from the Alexandria database", "space_group": "Pbam", "cell": {"a": 5.645, "b": 11.006, "c": 4.282}, "sites": [["Pd", "2a", 0, 0, 0], ["Pd", "4g", 0.0752, 0.2729, 0], ["Pd", "4h", 0.1777, 0.5939, 0.5], ["In", "4h", 0.1503, 0.8493, 0.5], ["Ge", "2c", 0, 0.5, 0]]}}, "notes_on_the_results": {"notes": ["The relaxed crystal is itself among the listed phases, one from Alexandria.", "No lower state came from starting with parallel spins."]}, "run_times": {"relaxation_and_ground_state": ["The learned potential PET-MAD, first guess at the structure, which DFT may not use (16 atoms): 15 s on 4 vCPUs (AMD EPYC).", "r²SCAN single point, 2 runs (16 atoms): 26 s (140 k-points, light settings) and 36 s (40 k-points, spin-polarised) on 4 vCPUs (Intel Xeon).", "r²SCAN single point, 3 runs (16 atoms): from 8 s (140 k-points, spin-polarised, light settings) to 10 s (378 k-points) on 16 vCPUs (AMD EPYC), summing to 26 s.", "r²SCAN relaxation (16 atoms, 168 k-points, 5 steps): 10 s on 16 vCPUs (AMD EPYC).", "r²SCAN single point with band energies (16 atoms, 180 k-points, bands at 186 k-points): 20 s on 16 vCPUs (Intel Xeon).", "Together these used 20 vCPU-minutes."]}}